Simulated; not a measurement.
{"formula": "Zn2TeS", "space_group": "Cm", "property": "doping limits", "method": {"name": "r²SCAN supercells of the charged native defects, at one k-point, corrected for their size, and set against HSE06's band edges", "program": "VASP 6.6.1, with our DFT code for the band edges and the permittivity, and pydefect 0.10.1 for the correction", "known_error": "Where two crystals' limits differed by 0.75 eV or more, the one with the lower value had reached the higher measured carrier density in 26 of 26 p-type pairs, mostly against three oxides, and 36 of 47 n-type ones, and in wide gaps the limits can be too hopeful by 0.7 eV or more."}, "notes": ["The limits are from vacancies of Zn, Te and S; interstitial Zn, Te and S; the antisites S on Zn, Te on Zn, Zn on S and Zn on Te. Of the sites of Zn, only three were calculated. Net charges are in brackets, with any spin. With its electrons paired, each is taken at its usual charges, or, if it has none, at growing charges of both signs, up to one that is too great for it, and beyond 4 only as far as its ions' full charges lead. Unpaired electrons are tried where one of those states has a level for them. A listed state needn't be the defect's stable one anywhere in the gap, and at a high charge may include carriers that the host traps beside it. The supercell has 48 atoms, and its images lie 10.7 Å apart. There, at one mean-value k-point, away from Γ, VASP relaxed 80 defect structures with PBEsol, and then, with r²SCAN, each defect's best at each charge that it held. A relaxation stops, often at its first step in the second functional, once it is predicted to gain under 4 meV more in the first or 8 meV in the second, and that gain is counted. One that runs out of steps may have up to 50 meV left. The size correction (after Kumagai and Oba) uses a static permittivity of 9.8 to 10.2 by axis.", "A limit is the Fermi level at which the first of these native defects costs nothing, and says nothing of whether a dopant dissolves or is shallow.", "The remaining notes are on the crystal's structure and ground state.", "The gap in r²SCAN is typically 20 to 30% too narrow, by our tests."], "caution": "Some of these results are doubtful; see the notes after them.", "structure": {"cell": {"a": 13.464, "b": 4.078, "c": 7.037, "beta": 100.39}, "sites": [["Zn", "2a", 0, 0, 0], ["Zn", "2a", 0.2278, 0, 0.748], ["Zn", "2a", 0.4718, 0, 0.4433], ["Zn", "2a", 0.7437, 0, 0.2031], ["Te", "2a", 0.4256, 0, 0.7915], ["Te", "2a", 0.6692, 0, 0.5256], ["S", "2a", 0.1784, 0, 0.0482], ["S", "2a", 0.921, 0, 0.275]], "relaxed_in": "r²SCAN", "starting_structure": "a calculated one from the Alexandria database"}, "values": {"host_band_gap_eV": 2.1, "p_type_limit_above_valence_band_eV": -0.57, "n_type_limit_below_conduction_band_eV": 0.12, "growth_for_these_limits": "the best for each doping"}, "ground_state": {"method": "r²SCAN", "program": "our DFT code", "energy_above_hull_meV_per_atom": 50, "magnetic_order": "none"}, "notes_on_the_results": {"notes": ["Aligned by the mean electrostatic potential, HSE06's valence-band top lies 0.29 eV below r²SCAN's, and its conduction-band bottom 0.19 eV above r²SCAN's, whose gap is 1.61 eV with the supercell's settings. These values leave out spin–orbit coupling, which narrows the ground state's gap by 0.10 eV. The chemical potentials are bounded by the crystal's competing phases, calculated in our DFT code with r²SCAN at 0 K. Any lower form of its own formula is ignored. These energies put the crystal 50 meV per atom above its competing phases of other formulas, so it is taken as level with them, which narrows the chemical potentials' range or fixes them.", "p-type limit: −0.57 eV, counted from the valence-band top into the gap, and so inside the band. Only with the Fermi level there would interstitial Zn (2+) cost nothing. This is with chemical potentials, counted from the elements at 0 K, of −1.14 eV for Zn, 0.00 eV for Te and −0.83 eV for S, in equilibrium with elemental Te, solid ZnS from the Materials Project and solid ZnTe from the Materials Project.", "In that growth, with the Fermi level at the valence-band top, the formation energies, in the order in which the donors would pin it, are 1.15 eV for interstitial Zn (2+), 1.28 eV for the S vacancy (2+), 2.91 eV for Te on Zn (4+), 1.49 eV for Te on Zn (2+), 1.55 eV for the Te vacancy (2+), 3.90 eV for Zn on S (4+), 3.53 eV for Zn on S (3+, spin 1/2), 2.89 eV for S on Zn (2+), 2.93 eV for Zn on S (2+), 1.56 eV for Te on Zn (+, spin 1/2), 3.39 eV for Zn on Te (2+), 2.56 eV for S on Zn (+, spin 1/2), 2.72 eV for interstitial Zn (+, spin 1/2), 3.45 eV for Zn on S (+, spin 1/2) and 4.09 eV for Zn on Te (+, spin 1/2). Where a defect costs more at a greater charge, by these energies it never takes that charge with the Fermi level in the gap. Interstitial Zn (2+) has 1 S at 2.37 Å and 3 Te at 2.62 to 2.67 Å.", "n-type limit: 0.12 eV, counted from the conduction-band bottom into the gap. With the Fermi level there, the Zn vacancy (2−) costs nothing. By HSE06's edges that is too near the edge to tell whether n-type doping is hindered. This is with chemical potentials, counted from the elements at 0 K, of 0.00 eV for Zn, −1.14 eV for Te and −1.96 eV for S, in equilibrium with elemental Zn, solid ZnS from the Materials Project and solid ZnTe from the Materials Project.", "In that growth, with the Fermi level at the conduction-band bottom, the formation energies, in the order in which the acceptors would pin it, are −0.24 eV for the Zn vacancy (2−), 0.61 eV for the S vacancy (2−), 1.20 eV for Zn on S (2−), 1.29 eV for the Te vacancy (2−), 2.47 eV for Zn on S (3−, spin 1/2), 3.42 eV for Zn on S (4−), 1.73 eV for Zn on Te (2−), 2.62 eV for Zn on Te (3−, spin 1/2), 4.02 eV for Zn on Te (4−), 1.34 eV for the S vacancy (−, spin 1/2), 1.46 eV for Zn on S (−, spin 1/2), 1.47 eV for the Zn vacancy (−, spin 1/2), 3.12 eV for interstitial S (2−), 1.99 eV for Zn on Te (−, spin 1/2), 2.05 eV for the Te vacancy (−, spin 1/2), 4.31 eV for interstitial Te (2−), 3.69 eV for interstitial S (−, spin 1/2) and 4.73 eV for interstitial Te (−, spin 1/2). Where a defect costs more at a greater charge, by these energies it never takes that charge with the Fermi level in the gap. Around the Zn vacancy (2−), its nearest S (at first 2.33 Å away) moves by under 0.05 Å on average, and its 3 nearest Te (at first 2.61 Å away) move about 0.15 Å inwards.", "S on Zn (4+), S on Zn (3+), Te on Zn (3+), Zn on Te (4+) and Zn on Te (3+) are left out, since each doesn't hold that charge here, and takes electrons from the valence band or from distant atoms. Whether a defect holds a charge was tested only in PBEsol or r²SCAN, so a state that is left out might be held with the Fermi level between r²SCAN's band edge and HSE06's. The p-type limit lies beyond r²SCAN's own band edge, so such a state could pin the Fermi level sooner. A hole or an electron in a wide orbital that is made of a band's own states is taken to move with that band's edge from r²SCAN to HSE06. The formation energies above include that change, which is 0.29 eV for the Zn vacancy (−, spin 1/2), 0.19 eV for Zn on S (3−, spin 1/2) and 0.39 eV for Zn on Te (4−)."]}, "run_times": {"this_property": ["Our DFT code, r²SCAN single point (8 atoms, 60 k-points): 5 s on 4 vCPUs (Intel Xeon 6975P-C).", "Our DFT code, HSE06 single point with band energies (8 atoms, 64 k-points, bands at 1 k-point): 79 s on 16 vCPUs (AMD EPYC).", "Our DFT code, r²SCAN single point with band energies (8 atoms, 96 k-points, bands at 4 k-points): 18 s on 4 vCPUs (Intel Xeon Platinum 8488C).", "Our DFT code, r²SCAN DFPT Γ-point phonons, permittivity and Born charges with their ground state (8 atoms, 80 k-points, 640-point k-mesh for the density and further k-points of its own for the field's response): 95 s on 16 vCPUs (AMD EPYC).", "pydefect, finite-size charge corrections, 113 runs: 2 to 3 s each on 4 vCPUs (AMD EPYC), summing to 4.5 min.", "Its runs, timed or not, include those on the perfect crystal, and any on an element, but not those behind its hull of competing phases."]}}